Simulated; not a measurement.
{"material": "amorphous Si₉₄B₆ oxide", "family": "silicate glasses and oxynitrides", "design": {"base": "Si", "second": "B", "second_percent": 6, "third": null, "third_percent": 0, "fourth": null, "fourth_percent": 0, "nitrogen": 0}, "nominal_atomic_percent": {"B": 2.02, "O": 66.33, "Si": 31.65}, "method": "One cell of this glass, which learned potentials quenched from the melt and DFT then relaxed. One cell's values scatter about the glass's. Springs kept the hot anions from pairing. So fast a quench leaves more disorder than a real glass has, and the composition may really crystallise or unmix. VASP then calculated the cells in r²SCAN+rVV10 at one k-point, without spin. A cell counts as relaxed if no force is over 0.15 eV/Å. A learned potential proposes how the ions follow a strain or a field, and directions in which it slides are pinned. That can leave one cell's modulus a fifth too high. The moduli are Voigt's averages, an upper bound. Neighbours are counted within 1.32 times the cation's usual distance to its three nearest anions, and their means are over the cations. The mean bond length averages each kind of bond's median. The formation energy is from the elements' crystals and molecules, whose runs had their own cutoff and k-meshes, with no correction. The electrons' responses are plain r²SCAN's. The spectrum is of independent electrons on a finer mesh, with the empty bands raised by HSE06's shift. Tauc's line is fitted where α is 30,000 to 200,000 per cm, and no gap is given where it ends well below the cells' lowest transitions. The index is at 633 nm, from ε∞ in a finite field, with that spectrum's dispersion.", "check_against_measurements": {"summary": "Against measurements on dense films and bulk glasses of oxides and oxynitrides, this method's mean error, and its root-mean-square error in a change, were: density 1% low and 5% (45 cases); Young's modulus 18% low and 21% (29 cases); index 1% high and 3% (34 cases); dielectric constant κ 3% low and 37% (76 cases); Tauc gap 13% low and 23% (31 cases, and 1 with no value). Over amorphous materials of all sorts, they were 1% high and 2% for 50 bond lengths, and 1% high and 13% for 53 coordination numbers. No formation energy or thermal conductivity was compared.", "properties": {"density": {"bar": "met", "least_change_taken_as_resolved": "12%"}, "Young's modulus": {"bar": "missed, with an error in a change of 21% (23% among films), against a bar of 11% and 64% for predicting no change", "least_change_taken_as_resolved": "26%"}, "refractive index": {"bar": "missed, with an error in a change of 4.1% among films, against a bar of 3.5% and 19% for predicting no change", "least_change_taken_as_resolved": "7%"}, "dielectric constant κ": {"bar": "missed, with an error in a change of 37% (45% among films), against a bar of 15% and 90% for predicting no change", "least_change_taken_as_resolved": "57%"}, "Tauc gap": {"bar": "missed, with an error in a change of 23%, against a bar of 9% and 39% for predicting no change", "least_change_taken_as_resolved": "26%"}, "mean bond length": {"bar": "missed, with an error in a change of 2.7% among films, against a bar of 2% and 22% for predicting no change", "least_change_taken_as_resolved": "4%"}, "mean coordination number": {"bar": "missed, with an error in a change of 13% (15% among films), against a bar of 10% and 69% for predicting no change", "least_change_taken_as_resolved": "17%"}}}, "atoms_in_the_cell": {"B": 2, "O": 67, "Si": 32}, "density_g_per_cm3": 2.139, "youngs_modulus_gpa": 60.257, "mean_coordination": 3.941, "mean_bond_length_angstrom": 1.609, "formation_energy_ev_per_atom": -2.941, "static_dielectric_constant": 3.581, "refractive_index": 1.448, "tauc_gap_ev": 8.318, "bulk_modulus_gpa": 27.756, "shear_modulus_gpa": 26.471, "electronic_dielectric_constant": 2.078, "hse06_gap_between_levels_at_gamma_ev": 7.246, "failures": [], "structure_from_the_learned_potential": {"cubic_cell_side_angstrom": 11.577, "positions_angstrom": {"B": [[1.875, 9.123, 2.359], [7.132, 6.415, 5.56]], "O": [[3.825, 6.792, 10.392], [3.257, 0.883, 0.852], [4.813, 8.769, 9.047], [4.228, 5.296, 5.307], [9.776, 4.847, 2.537], [10.714, 7.463, 9.626], [3.558, 10.265, 10.945], [10.116, 0.498, 11.303], [4.711, 1.726, 5.979], [10.047, 7.365, 3.124], [10.593, 6.448, 0.537], [2.113, 5.881, 0.494], [1.315, 11.146, 6.504], [8.058, 0.859, 9.591], [2.35, 7.884, 2.147], [10.629, 6.384, 5.637], [3.26, 10.772, 8.386], [5.953, 0.185, 4.235], [10.314, 11.381, 5.783], [10.949, 9.899, 10.1], [11.01, 4.006, 4.867], [10.756, 9.853, 1.024], [4.803, 7.455, 3.897], [3.049, 5.571, 2.997], [5.75, 2.75, 3.86], [5.793, 1.894, 8.478], [1.651, 2.394, 2.346], [8.286, 7.235, 11.289], [10.007, 8.793, 5.386], [6.907, 5.081, 5.716], [11.489, 4.837, 7.522], [2.385, 5.139, 7.073], [6.237, 7.309, 6.075], [4.223, 3.129, 1.777], [6.857, 4.685, 11.063], [10.607, 2.413, 2.873], [10.5, 2.114, 9.349], [1.361, 3.109, 8.718], [1.144, 11.23, 11.426], [2.553, 10.169, 1.818], [9.828, 10.453, 3.401], [11.486, 1.798, 6.953], [6.912, 3.26, 1.599], [1.578, 5.608, 9.516], [8.722, 2.752, 11.25], [8.197, 6.873, 4.854], [1.038, 9.291, 8.35], [3.642, 1.225, 3.5], [0.202, 0.213, 2.264], [5.628, 11.216, 9.736], [7.903, 10.237, 5.145], [9.154, 4.331, 6.667], [1.457, 8.016, 10.572], [9.022, 5.527, 9.859], [0.992, 0.452, 8.886], [8.525, 3.4, 4.296], [6.213, 2.028, 10.997], [0.546, 5.936, 2.577], [6.477, 0.02, 6.809], [4.547, 6.163, 7.993], [3.581, 7.619, 6.181], [5.269, 9.629, 5.477], [0.72, 9.328, 3.088], [6.414, 6.751, 9.576], [7.208, 2.548, 6.403], [0.705, 1.216, 4.566], [5.577, 5.141, 2.928]], "Si": [[2.626, 11.022, 0.452], [1.666, 10.782, 8.049], [4.328, 10.253, 9.516], [11.148, 10.844, 11.373], [9.497, 10.255, 4.965], [0.267, 8.641, 9.637], [0.166, 0.573, 5.93], [0.299, 1.884, 8.522], [3.187, 1.92, 2.092], [0.41, 1.603, 3.031], [5.622, 3.585, 2.495], [9.772, 6.727, 10.731], [2.242, 6.58, 10.63], [9.73, 7.353, 4.727], [6.032, 1.583, 6.929], [6.426, 1.05, 9.716], [10.605, 4.87, 6.195], [7.539, 6.011, 10.436], [1.345, 4.667, 8.226], [7.924, 3.817, 5.748], [11.147, 10.324, 2.51], [4.415, 5.872, 3.786], [3.662, 6.03, 6.651], [6.419, 10.766, 5.419], [10.595, 6.181, 2.143], [4.961, 1.455, 4.39], [4.896, 7.149, 9.23], [4.961, 8.064, 5.406], [9.348, 1.552, 10.344], [2.004, 6.314, 2.042], [7.195, 3.187, 0.018], [9.979, 3.676, 3.638]]}}, "structure_relaxed_by_dft": {"cubic_cell_side_angstrom": 11.565, "positions_angstrom": {"B": [[1.873, 9.111, 2.365], [7.13, 6.409, 5.548]], "O": [[3.813, 6.796, 10.373], [3.257, 0.879, 0.848], [4.822, 8.759, 9.026], [4.235, 5.288, 5.3], [9.744, 4.844, 2.535], [10.696, 7.455, 9.609], [3.551, 10.248, 10.917], [10.105, 0.493, 11.299], [4.679, 1.735, 5.993], [10.042, 7.365, 3.105], [10.594, 6.425, 0.526], [2.112, 5.866, 0.498], [1.319, 11.13, 6.481], [8.052, 0.871, 9.578], [2.331, 7.863, 2.156], [10.626, 6.379, 5.618], [3.274, 10.76, 8.354], [5.936, 0.207, 4.25], [10.306, 11.379, 5.769], [10.932, 9.893, 10.074], [10.992, 3.997, 4.853], [10.753, 9.825, 1.018], [4.789, 7.454, 3.897], [3.045, 5.552, 3.002], [5.725, 2.771, 3.88], [5.779, 1.912, 8.488], [1.648, 2.403, 2.325], [8.286, 7.215, 11.284], [9.988, 8.789, 5.376], [6.893, 5.076, 5.705], [11.483, 4.835, 7.508], [2.393, 5.125, 7.073], [6.24, 7.315, 6.062], [4.23, 3.131, 1.769], [6.854, 4.673, 11.069], [10.588, 2.409, 2.854], [10.498, 2.106, 9.343], [1.368, 3.107, 8.716], [1.146, 11.205, 11.408], [2.559, 10.147, 1.808], [9.81, 10.444, 3.391], [11.484, 1.802, 6.944], [6.923, 3.248, 1.623], [1.563, 5.616, 9.504], [8.725, 2.75, 11.253], [8.195, 6.858, 4.836], [1.054, 9.277, 8.344], [3.628, 1.236, 3.495], [0.203, 0.212, 2.251], [5.625, 11.209, 9.722], [7.888, 10.249, 5.145], [9.141, 4.33, 6.654], [1.438, 8.009, 10.583], [9.013, 5.508, 9.84], [1.002, 0.446, 8.87], [8.505, 3.38, 4.294], [6.213, 2.019, 11.008], [0.54, 5.904, 2.578], [6.449, 0.026, 6.823], [4.56, 6.149, 7.983], [3.578, 7.608, 6.187], [5.255, 9.628, 5.478], [0.721, 9.331, 3.101], [6.409, 6.732, 9.575], [7.189, 2.541, 6.403], [0.705, 1.224, 4.549], [5.583, 5.15, 2.918]], "Si": [[2.63, 11.005, 0.446], [1.677, 10.769, 8.028], [4.331, 10.242, 9.494], [11.136, 10.826, 11.357], [9.481, 10.253, 4.959], [0.266, 8.632, 9.623], [0.172, 0.581, 5.915], [0.308, 1.88, 8.515], [3.186, 1.926, 2.079], [0.41, 1.607, 3.011], [5.623, 3.589, 2.501], [9.768, 6.706, 10.714], [2.234, 6.575, 10.625], [9.722, 7.348, 4.71], [6.005, 1.591, 6.938], [6.42, 1.055, 9.716], [10.595, 4.866, 6.183], [7.534, 5.995, 10.433], [1.345, 4.663, 8.222], [7.905, 3.808, 5.744], [11.133, 10.312, 2.505], [4.414, 5.868, 3.779], [3.666, 6.015, 6.647], [6.403, 10.767, 5.427], [10.58, 6.167, 2.136], [4.935, 1.471, 4.401], [4.897, 7.14, 9.22], [4.953, 8.062, 5.405], [9.344, 1.552, 10.339], [1.997, 6.293, 2.048], [7.197, 3.176, 0.04], [9.954, 3.665, 3.627]]}}, "run_times": ["melt and quench on the learned potential PET-MAD-S 1.6, 6 runs (101 atoms): 6,610 to 9,599 s each on 4 vCPUs (AMD EPYC).", "r²SCAN+rVV10 relaxation in VASP, 6 runs (101 atoms): 222 to 418 s each on 16 vCPUs (AMD EPYC, Intel Xeon).", "r²SCAN response to a field in VASP, 4 runs (101 atoms): 760 to 2,223 s each on 16 vCPUs (AMD EPYC, Intel Xeon).", "r²SCAN response to a field in VASP (again, by damped steps, as the Born charges had missed their sum rule), 2 runs (101 atoms): 896 to 1,574 s each on 16 vCPUs (AMD EPYC, Intel Xeon).", "r²SCAN+rVV10 force constants in VASP, 4 runs (101 atoms): 462 to 653 s each on 16 vCPUs (Intel Xeon).", "r²SCAN+rVV10 elastic constants in VASP, 5 runs (101 atoms): 602 to 903 s each on 16 vCPUs (AMD EPYC, Intel Xeon).", "HSE06 levels in VASP, 4 runs (101 atoms): 121 to 210 s each on 16 vCPUs (AMD EPYC, Intel Xeon).", "r²SCAN optical spectrum in VASP, 4 runs (101 atoms): 443 to 631 s each on 16 vCPUs (AMD EPYC, Intel Xeon).", "r²SCAN+rVV10 elastic constants in VASP, with no result: 966 s on 16 vCPUs (AMD EPYC)."]}